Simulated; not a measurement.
{"formula": "Ba2ErRuO6", "space_group": "Fm-3m", "property": "effective masses", "method": {"name": "r²SCAN without spin–orbit coupling or phonons, as the bare bands' conductivity masses, averaged over each edge's carriers at 300 K", "program": "Our DFT code and BoltzTraP2 26.3.1", "known_error": "We have no test on magnets, whose masses depend strongly on the functional."}, "notes": ["The distance to the next band is the least at one k-point, among the states within 0.1 eV of the edge.", "The masses are averaged over magnetic domains.", "Real 4f levels, which are left out, can lie within the gap, and then take the place of a band edge.", "The moments are held in their order, which a real crystal may have lost at 300 K. Another order, even of nearly the same energy, can halve or double a heavy mass.", "The remaining notes are on the crystal's structure and ground state.", "Er is calculated as trivalent, with its 4f electrons held in the core, so their moment and levels are left out. Its PAW file is pslibrary's, regenerated with an added f projector that was set by agreement with VASP.", "r²SCAN can choose the wrong magnetic order, or give one to a crystal that really has none."], "caution": "Some of these results are doubtful; see the notes after them.", "structure": {"cell": {"a": 8.313}, "sites": [["Ba", "8c", 0.25, 0.25, 0.25], ["Er", "4a", 0, 0, 0], ["Ru", "4b", 0.5, 0.5, 0.5], ["O", "24e", 0.2645, 0, 0]], "relaxed_in": "r²SCAN", "starting_structure": "a calculated one from the Materials Project"}, "values": {"electron_mass_mₑ": 0.86, "electron_density_of_states_mass_mₑ": 1.5, "effective_density_of_conduction_states_at_300_K_per_cm3": 4.6e+19, "distance_to_the_next_conduction_band_of_its_spin_eV": 0.51, "hole_mass_mₑ": 2.6, "hole_density_of_states_mass_mₑ": 3.4, "effective_density_of_valence_states_at_300_K_per_cm3": 1.5e+20, "distance_to_the_next_valence_band_of_its_spin_eV": 0.28}, "ground_state": {"method": "r²SCAN", "program": "our DFT code", "energy_above_hull_meV_per_atom": 0, "magnetic_order_without_4f_moments": "antiferromagnetic"}, "notes_on_the_results": {"notes": ["The gap of these bands, 0.92 eV, is well under HSE06's, 2.18, so their edges may be other states than the real ones, or have other shapes.", "The magnetic cell is twice as large as the crystal's primitive cell. That folds the bands, so the next band can be the same one, brought from another wavevector.", "The remaining notes are on the crystal's structure and ground state.", "Without a U, the gap in r²SCAN of a compound with moments on an open d shell can be several times too narrow.", "The ground state leaves out spin–orbit coupling, which is strong on Ru, and can change or remove the moments, and with them the order and any gap."]}, "run_times": {"this_property": ["Our DFT code, r²SCAN single point with band energies, 5 runs (20 atoms, 150 k-points, spin-polarised): from 10 s (bands at 30 k-points) to 41 s (bands at 320 k-points) on 16 vCPUs (AMD EPYC), summing to 2.4 min.", "BoltzTraP2, band interpolation and Boltzmann transport (20 atoms, 8 bands, 324 irreducible k-points): 5 s on 4 vCPUs (AMD EPYC).", "Together these used 38 vCPU-minutes."]}}